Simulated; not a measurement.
{"series": "XPS lines: the O vacancy in a stack of amorphous ZrO₂ on amorphous Al₂O₃, by its depth at interface 1, amorphous ZrO₂ under amorphous Al₂O₃", "what_changes": "its depth. The atom with the hole differs too, as each member says", "about": "These values are gathered from the members' own records, and the series may have further members that aren't given here. A pair of members is compared in the methods that have both. The methods disagree on it if two put it in opposite orders, each by more than any stated margin, and it's otherwise too close to tell if one is within that margin. Signs are counted likewise. A percentage is null where the mean size is within the margin. Agreement between methods doesn't show that they're right.", "quantities": [{"quantity": "the change that the defect makes in an atom's O 1s binding energy, in eV, with the defect in charge +2", "methods_and_checks": ["XPS binding energies by ΔSCF in VASP 6.6.1, with plane waves to 420 eV and PAW potentials, in the screened hybrid HSE06, the meta-GGA r²SCAN and the GGA PBEsol, each self-consistent. A binding energy is the total energy with one core electron taken from one atom, less the ground state's, with the atoms held. The valence electrons relax about the hole. The hole is spherical and has no spin, and the other core electrons are frozen, so there are no multiplets, spin–orbit splittings, satellites or widths. The structures were relaxed beforehand in our DFT code's HSE06. The runs have the one k-point (¼, ¼, ¼). The electron leaves the cell, and the hole's periodic images are removed by this study's own solution of Komsa and Pasquarello's model, with the layers' calculated optical permittivities. That leaves a lone hole at its nearest interface, with the thick layer on each side going on for ever, and with any layer of under 8.5 Å between them as it is. No layer has free carriers. The defect has the lowest form that a search found near its site, from starts that were built by rule or proposed by learned potentials. It's named as it was built, and its bonds show what it became. Only a few of the added and near atoms have a hole. Most near ones were picked for a bond to an added atom or for the largest change of their potential in our DFT code, so they aren't typical. Each charge has the spin that a search for lower electronic states found in our DFT code, and keeps it with the hole. Of the charges that stayed at the defect, those given are up to three that HSE06 has lowest as the Fermi level crosses the gap of amorphous ZrO₂, with the one at its top, and the neutral one of a bare O vacancy. None under −4 was tried, and those over +4 only for some impurities and added protons. The defect's own images are removed by that model too, with static permittivities, and its cell is lined up with the clean stack at the far atoms. Each binding energy is calculated as a difference from the same line in a gas, and put on an absolute scale by the measured O 1s at 539.9 eV in H₂O (as given in Huang, J. Chem. Theory Comput., 20, 7990, 2024). A shift uses no measured value. The valence edge of amorphous ZrO₂ is its bulk's, at the layer's middle in the clean stack, in each functional's own bands, and a crystal's includes spin–orbit coupling. Its distance from this cell's last filled level is our DFT code's, with r²SCAN's for PBEsol. A measurement from the Fermi level is higher by that level's height over the edge. Against measurements, this study's HSE06 values (r²SCAN's at metals) were off on average by 0.32 eV (28.4%) in 55 shifts of atoms at interfaces or defects (with the right sign in 50 of the 51 of 0.3 eV or more), 0.33 eV (12.1%) in 16 shifts between layers (with the right sign in 16 of the 16 of 0.3 eV or more) and 0.42 eV (42% of a typical shift of 1 eV) in 38 lines counted from another element's or from a metal's Fermi level. Our marks are 25% with nine right signs in ten for each of the first two groups, and 0.5 eV for the third. By those, the first misses. Without GeO₂'s values, whose miss led us to change Ge's PAW file, the first group was 0.29 eV (26.6%) off, and the first misses. 49 more measured values have no calculated one. A measured peak's assignment to a bonding is itself often inferred, and some were measured on another shell, as Ga's and Ge's 3d. Of the shifts in the first two groups, O's 12 were 0.50 eV (32.1%) off. As a test of the frozen core, HSE06's shifts between gas molecules were set against all-electron ΔSCF in PySCF: O 1s was, on average over 15 shifts, 0.02 eV (1%) off. Each value is one atom's, in one small model, and atoms of one bonding differ by a few tenths of an eV in a glass. The core is frozen but for the hole."], "members": [{"member": "a vacancy of O (built at O56), 5.5 Å into the amorphous ZrO₂ from interface 1: O237, 2.8 Å from the defect's centre, with bonds to three Zr", "note": "With the defect in charge +2, 5 bonds beyond the defect's own atoms have formed or broken, so the changes include a rearrangement of the stack.", "HSE06": 0.08, "r²SCAN": 0.06, "PBEsol": 0.05}, {"member": "a vacancy of O (built at O56), 5.5 Å into the amorphous ZrO₂ from interface 1: O249, 2.3 Å from the defect's centre, with bonds to three Zr", "note": "With the defect in charge +2, 5 bonds beyond the defect's own atoms have formed or broken, so the changes include a rearrangement of the stack."}, {"member": "a vacancy of O (built at O56), 5.5 Å into the amorphous ZrO₂ from interface 1: O54, 2.1 Å from the defect's centre, with bonds to four Zr", "note": "With the defect in charge +2, 5 bonds beyond the defect's own atoms have formed or broken, so the changes include a rearrangement of the stack."}, {"member": "a vacancy of O (built at O215), 4.2 Å into the amorphous ZrO₂ from interface 1: O103, 1.6 Å from the defect's centre, with bonds to three Zr", "note": "With the defect in charge +2, O103 lies 1.3 Å from its own site in the clean stack; 11 bonds beyond the defect's own atoms have formed or broken, so the changes include a rearrangement of the stack."}, {"member": "a vacancy of O (built at O50), 1.8 Å into the amorphous ZrO₂ from interface 1: O111, 5.3 Å from the defect's centre, with bonds to three Zr", "note": "With the defect in charge +2, 4 bonds beyond the defect's own atoms have formed or broken, so the changes include a rearrangement of the stack.", "HSE06": 0.58, "r²SCAN": 0.55, "PBEsol": 0.54}, {"member": "a vacancy of O (built at O50), 1.8 Å into the amorphous ZrO₂ from interface 1: O210, 2.0 Å from the defect's centre, with bonds to three Zr", "note": "With the defect in charge +2, 4 bonds beyond the defect's own atoms have formed or broken, so the changes include a rearrangement of the stack.", "r²SCAN": 0.8}, {"member": "a vacancy of O (built at O50), 1.8 Å into the amorphous ZrO₂ from interface 1: O221, 2.3 Å from the defect's centre, with bonds to two Zr and one Al", "note": "With the defect in charge +2, 4 bonds beyond the defect's own atoms have formed or broken, so the changes include a rearrangement of the stack."}, {"member": "a vacancy of O (built at O221), 0.1 Å into the amorphous Al₂O₃ from interface 1: O50, 0.3 Å from the defect's centre, with bonds to two Zr and one Al", "note": "With the defect in charge +2, the defect has rebonded, and left the site at which it was built; O50 lies 2.3 Å from its own site in the clean stack; O50 has moved onto the site of O221; 7 bonds beyond the defect's own atoms have formed or broken, so the changes include a rearrangement of the stack."}, {"member": "a vacancy of O (built at O201), 0.9 Å into the amorphous Al₂O₃ from interface 1: O50, 1.7 Å from the defect's centre, with bonds to three Zr", "note": "With the defect in charge +2, O50 lies 1.3 Å from its own site in the clean stack; 20 bonds beyond the defect's own atoms have formed or broken, so the changes include a rearrangement of the stack.", "HSE06": 0.9}, {"member": "a vacancy of O (built at O201), 0.9 Å into the amorphous Al₂O₃ from interface 1: O88, 4.7 Å from the defect's centre, with bonds to two Al and one Zr", "note": "With the defect in charge +2, O50 lies 1.3 Å from its own site in the clean stack; 20 bonds beyond the defect's own atoms have formed or broken, so the changes include a rearrangement of the stack."}, {"member": "a vacancy of O (built at O107), 3.0 Å into the amorphous Al₂O₃ from interface 1: O115, 4.3 Å from the defect's centre, with bonds to three Al", "note": "With the defect in charge +2, 10 bonds beyond the defect's own atoms have formed or broken, so the changes include a rearrangement of the stack."}, {"member": "a vacancy of O (built at O107), 3.0 Å into the amorphous Al₂O₃ from interface 1: O178, 1.7 Å from the defect's centre, with bonds to two Al and one Zr", "note": "With the defect in charge +2, 10 bonds beyond the defect's own atoms have formed or broken, so the changes include a rearrangement of the stack."}, {"member": "a vacancy of O (built at O107), 3.0 Å into the amorphous Al₂O₃ from interface 1: O196, 3.0 Å from the defect's centre, with bonds to four Al", "note": "With the defect in charge +2, 10 bonds beyond the defect's own atoms have formed or broken, so the changes include a rearrangement of the stack."}]}, {"quantity": "the change that the defect makes in an atom's O 1s binding energy, in eV, with the defect in charge 0", "methods_and_checks": ["XPS binding energies by ΔSCF in VASP 6.6.1, with plane waves to 420 eV and PAW potentials, in the screened hybrid HSE06, the meta-GGA r²SCAN and the GGA PBEsol, each self-consistent. A binding energy is the total energy with one core electron taken from one atom, less the ground state's, with the atoms held. The valence electrons relax about the hole. The hole is spherical and has no spin, and the other core electrons are frozen, so there are no multiplets, spin–orbit splittings, satellites or widths. The structures were relaxed beforehand in our DFT code's HSE06. The runs have the one k-point (¼, ¼, ¼). The electron leaves the cell, and the hole's periodic images are removed by this study's own solution of Komsa and Pasquarello's model, with the layers' calculated optical permittivities. That leaves a lone hole at its nearest interface, with the thick layer on each side going on for ever, and with any layer of under 8.5 Å between them as it is. No layer has free carriers. The defect has the lowest form that a search found near its site, from starts that were built by rule or proposed by learned potentials. It's named as it was built, and its bonds show what it became. Only a few of the added and near atoms have a hole. Most near ones were picked for a bond to an added atom or for the largest change of their potential in our DFT code, so they aren't typical. Each charge has the spin that a search for lower electronic states found in our DFT code, and keeps it with the hole. Of the charges that stayed at the defect, those given are up to three that HSE06 has lowest as the Fermi level crosses the gap of amorphous ZrO₂, with the one at its top, and the neutral one of a bare O vacancy. None under −4 was tried, and those over +4 only for some impurities and added protons. The defect's own images are removed by that model too, with static permittivities, and its cell is lined up with the clean stack at the far atoms. Each binding energy is calculated as a difference from the same line in a gas, and put on an absolute scale by the measured O 1s at 539.9 eV in H₂O (as given in Huang, J. Chem. Theory Comput., 20, 7990, 2024). A shift uses no measured value. The valence edge of amorphous ZrO₂ is its bulk's, at the layer's middle in the clean stack, in each functional's own bands, and a crystal's includes spin–orbit coupling. Its distance from this cell's last filled level is our DFT code's, with r²SCAN's for PBEsol. A measurement from the Fermi level is higher by that level's height over the edge. Against measurements, this study's HSE06 values (r²SCAN's at metals) were off on average by 0.32 eV (28.4%) in 55 shifts of atoms at interfaces or defects (with the right sign in 50 of the 51 of 0.3 eV or more), 0.33 eV (12.1%) in 16 shifts between layers (with the right sign in 16 of the 16 of 0.3 eV or more) and 0.42 eV (42% of a typical shift of 1 eV) in 38 lines counted from another element's or from a metal's Fermi level. Our marks are 25% with nine right signs in ten for each of the first two groups, and 0.5 eV for the third. By those, the first misses. Without GeO₂'s values, whose miss led us to change Ge's PAW file, the first group was 0.29 eV (26.6%) off, and the first misses. 49 more measured values have no calculated one. A measured peak's assignment to a bonding is itself often inferred, and some were measured on another shell, as Ga's and Ge's 3d. Of the shifts in the first two groups, O's 12 were 0.50 eV (32.1%) off. As a test of the frozen core, HSE06's shifts between gas molecules were set against all-electron ΔSCF in PySCF: O 1s was, on average over 15 shifts, 0.02 eV (1%) off. Each value is one atom's, in one small model, and atoms of one bonding differ by a few tenths of an eV in a glass. The core is frozen but for the hole."], "members": [{"member": "a vacancy of O (built at O56), 5.5 Å into the amorphous ZrO₂ from interface 1: O237, 2.8 Å from the defect's centre, with bonds to three Zr", "HSE06": -0.34, "r²SCAN": -0.32, "PBEsol": -0.28}, {"member": "a vacancy of O (built at O56), 5.5 Å into the amorphous ZrO₂ from interface 1: O249, 2.6 Å from the defect's centre, with bonds to three Zr", "HSE06": -0.02, "r²SCAN": 0.0, "PBEsol": 0.04}, {"member": "a vacancy of O (built at O56), 5.5 Å into the amorphous ZrO₂ from interface 1: O54, 2.3 Å from the defect's centre, with bonds to four Zr", "HSE06": -0.06, "r²SCAN": -0.04, "PBEsol": -0.01}, {"member": "a vacancy of O (built at O215), 4.2 Å into the amorphous ZrO₂ from interface 1: O103, 1.9 Å from the defect's centre, with bonds to three Zr", "note": "With the defect in charge 0, 10 bonds beyond the defect's own atoms have formed or broken, so the changes include a rearrangement of the stack."}, {"member": "a vacancy of O (built at O50), 1.8 Å into the amorphous ZrO₂ from interface 1: O111, 5.4 Å from the defect's centre, with bonds to two Zr", "HSE06": -0.06, "r²SCAN": -0.07, "PBEsol": -0.08}, {"member": "a vacancy of O (built at O50), 1.8 Å into the amorphous ZrO₂ from interface 1: O210, 2.3 Å from the defect's centre, with bonds to three Zr", "HSE06": 0.05, "r²SCAN": 0.08, "PBEsol": 0.08}, {"member": "a vacancy of O (built at O50), 1.8 Å into the amorphous ZrO₂ from interface 1: O221, 2.5 Å from the defect's centre, with bonds to two Zr and one Al", "HSE06": 0.05, "r²SCAN": 0.09}, {"member": "a vacancy of O (built at O221), 0.1 Å into the amorphous Al₂O₃ from interface 1: O50, 2.3 Å from the defect's centre, with bonds to three Zr", "PBEsol": 0.17}, {"member": "a vacancy of O (built at O201), 0.9 Å into the amorphous Al₂O₃ from interface 1: O50, 2.4 Å from the defect's centre, with bonds to three Zr", "note": "With the defect in charge 0, 15 bonds beyond the defect's own atoms have formed or broken, so the changes include a rearrangement of the stack."}, {"member": "a vacancy of O (built at O201), 0.9 Å into the amorphous Al₂O₃ from interface 1: O88, 4.8 Å from the defect's centre, with bonds to two Al and one Zr", "note": "With the defect in charge 0, 15 bonds beyond the defect's own atoms have formed or broken, so the changes include a rearrangement of the stack."}, {"member": "a vacancy of O (built at O107), 3.0 Å into the amorphous Al₂O₃ from interface 1: O115, 5.2 Å from the defect's centre, with bonds to two Al", "r²SCAN": 0.46}, {"member": "a vacancy of O (built at O107), 3.0 Å into the amorphous Al₂O₃ from interface 1: O178, 2.2 Å from the defect's centre, with bonds to three Al and one Zr", "HSE06": 0.05, "r²SCAN": 0.06, "PBEsol": 0.06}, {"member": "a vacancy of O (built at O107), 3.0 Å into the amorphous Al₂O₃ from interface 1: O196, 3.7 Å from the defect's centre, with bonds to three Al", "HSE06": -0.03, "r²SCAN": -0.03, "PBEsol": -0.04}]}, {"quantity": "the change that the defect makes in an atom's Zr 3d binding energy, in eV, with the defect in charge 0", "methods_and_checks": ["XPS binding energies by ΔSCF in VASP 6.6.1, with plane waves to 420 eV and PAW potentials, in the screened hybrid HSE06, the meta-GGA r²SCAN and the GGA PBEsol, each self-consistent. A binding energy is the total energy with one core electron taken from one atom, less the ground state's, with the atoms held. The valence electrons relax about the hole. The hole is spherical and has no spin, and the other core electrons are frozen, so there are no multiplets, spin–orbit splittings, satellites or widths. The structures were relaxed beforehand in our DFT code's HSE06. The runs have the one k-point (¼, ¼, ¼). The electron leaves the cell, and the hole's periodic images are removed by this study's own solution of Komsa and Pasquarello's model, with the layers' calculated optical permittivities. That leaves a lone hole at its nearest interface, with the thick layer on each side going on for ever, and with any layer of under 8.5 Å between them as it is. No layer has free carriers. The defect has the lowest form that a search found near its site, from starts that were built by rule or proposed by learned potentials. It's named as it was built, and its bonds show what it became. Only a few of the added and near atoms have a hole. Most near ones were picked for a bond to an added atom or for the largest change of their potential in our DFT code, so they aren't typical. Each charge has the spin that a search for lower electronic states found in our DFT code, and keeps it with the hole. Of the charges that stayed at the defect, those given are up to three that HSE06 has lowest as the Fermi level crosses the gap of amorphous ZrO₂, with the one at its top, and the neutral one of a bare O vacancy. None under −4 was tried, and those over +4 only for some impurities and added protons. The defect's own images are removed by that model too, with static permittivities, and its cell is lined up with the clean stack at the far atoms. Each binding energy is calculated as a difference from the same line in a gas. A shift uses no measured value. The valence edge of amorphous ZrO₂ is its bulk's, at the layer's middle in the clean stack, in each functional's own bands, and a crystal's includes spin–orbit coupling. Its distance from this cell's last filled level is our DFT code's, with r²SCAN's for PBEsol. A measurement from the Fermi level is higher by that level's height over the edge. Against measurements, this study's HSE06 values (r²SCAN's at metals) were off on average by 0.32 eV (28.4%) in 55 shifts of atoms at interfaces or defects (with the right sign in 50 of the 51 of 0.3 eV or more), 0.33 eV (12.1%) in 16 shifts between layers (with the right sign in 16 of the 16 of 0.3 eV or more) and 0.42 eV (42% of a typical shift of 1 eV) in 38 lines counted from another element's or from a metal's Fermi level. Our marks are 25% with nine right signs in ten for each of the first two groups, and 0.5 eV for the third. By those, the first misses. Without GeO₂'s values, whose miss led us to change Ge's PAW file, the first group was 0.29 eV (26.6%) off, and the first misses. 49 more measured values have no calculated one. A measured peak's assignment to a bonding is itself often inferred, and some were measured on another shell, as Ga's and Ge's 3d. As a test of the frozen core, HSE06's shifts between gas molecules were set against all-electron ΔSCF in PySCF: Zr 3d was, in one shift, 0.09 eV (4%) too large. Each value is one atom's, in one small model, and atoms of one bonding differ by a few tenths of an eV in a glass. The core is frozen but for the hole."], "members": [{"member": "a vacancy of O (built at O56), 5.5 Å into the amorphous ZrO₂ from interface 1: Zr5, 2.1 Å from the defect's centre, with bonds to six O", "HSE06": -1.27, "r²SCAN": -1.1}, {"member": "a vacancy of O (built at O215), 4.2 Å into the amorphous ZrO₂ from interface 1: Zr23, 3.6 Å from the defect's centre, with bonds to six O", "note": "With the defect in charge 0, 10 bonds beyond the defect's own atoms have formed or broken, so the changes include a rearrangement of the stack."}, {"member": "a vacancy of O (built at O215), 4.2 Å into the amorphous ZrO₂ from interface 1: Zr27, 1.9 Å from the defect's centre, with bonds to seven O", "note": "With the defect in charge 0, 10 bonds beyond the defect's own atoms have formed or broken, so the changes include a rearrangement of the stack."}, {"member": "a vacancy of O (built at O50), 1.8 Å into the amorphous ZrO₂ from interface 1: Zr15, 2.1 Å from the defect's centre, with bonds to six O", "HSE06": -1.6, "r²SCAN": -1.35, "PBEsol": -1.09}, {"member": "a vacancy of O (built at O221), 0.1 Å into the amorphous Al₂O₃ from interface 1: Zr2, 2.1 Å from the defect's centre, with bonds to five O and one Al", "HSE06": -0.67, "PBEsol": -0.51}, {"member": "a vacancy of O (built at O201), 0.9 Å into the amorphous Al₂O₃ from interface 1: Zr17, 2.3 Å from the defect's centre, with bonds to six O and one Al", "note": "With the defect in charge 0, 15 bonds beyond the defect's own atoms have formed or broken, so the changes include a rearrangement of the stack.", "r²SCAN": -0.7, "PBEsol": -0.6}]}, {"quantity": "the change that the defect makes in an atom's Zr 3d binding energy, in eV, with the defect in charge +2", "methods_and_checks": ["XPS binding energies by ΔSCF in VASP 6.6.1, with plane waves to 420 eV and PAW potentials, in the screened hybrid HSE06, the meta-GGA r²SCAN and the GGA PBEsol, each self-consistent. A binding energy is the total energy with one core electron taken from one atom, less the ground state's, with the atoms held. The valence electrons relax about the hole. The hole is spherical and has no spin, and the other core electrons are frozen, so there are no multiplets, spin–orbit splittings, satellites or widths. The structures were relaxed beforehand in our DFT code's HSE06. The runs have the one k-point (¼, ¼, ¼). The electron leaves the cell, and the hole's periodic images are removed by this study's own solution of Komsa and Pasquarello's model, with the layers' calculated optical permittivities. That leaves a lone hole at its nearest interface, with the thick layer on each side going on for ever, and with any layer of under 8.5 Å between them as it is. No layer has free carriers. The defect has the lowest form that a search found near its site, from starts that were built by rule or proposed by learned potentials. It's named as it was built, and its bonds show what it became. Only a few of the added and near atoms have a hole. Most near ones were picked for a bond to an added atom or for the largest change of their potential in our DFT code, so they aren't typical. Each charge has the spin that a search for lower electronic states found in our DFT code, and keeps it with the hole. Of the charges that stayed at the defect, those given are up to three that HSE06 has lowest as the Fermi level crosses the gap of amorphous ZrO₂, with the one at its top, and the neutral one of a bare O vacancy. None under −4 was tried, and those over +4 only for some impurities and added protons. The defect's own images are removed by that model too, with static permittivities, and its cell is lined up with the clean stack at the far atoms. Each binding energy is calculated as a difference from the same line in a gas. A shift uses no measured value. The valence edge of amorphous ZrO₂ is its bulk's, at the layer's middle in the clean stack, in each functional's own bands, and a crystal's includes spin–orbit coupling. Its distance from this cell's last filled level is our DFT code's, with r²SCAN's for PBEsol. A measurement from the Fermi level is higher by that level's height over the edge. Against measurements, this study's HSE06 values (r²SCAN's at metals) were off on average by 0.32 eV (28.4%) in 55 shifts of atoms at interfaces or defects (with the right sign in 50 of the 51 of 0.3 eV or more), 0.33 eV (12.1%) in 16 shifts between layers (with the right sign in 16 of the 16 of 0.3 eV or more) and 0.42 eV (42% of a typical shift of 1 eV) in 38 lines counted from another element's or from a metal's Fermi level. Our marks are 25% with nine right signs in ten for each of the first two groups, and 0.5 eV for the third. By those, the first misses. Without GeO₂'s values, whose miss led us to change Ge's PAW file, the first group was 0.29 eV (26.6%) off, and the first misses. 49 more measured values have no calculated one. A measured peak's assignment to a bonding is itself often inferred, and some were measured on another shell, as Ga's and Ge's 3d. As a test of the frozen core, HSE06's shifts between gas molecules were set against all-electron ΔSCF in PySCF: Zr 3d was, in one shift, 0.09 eV (4%) too large. Each value is one atom's, in one small model, and atoms of one bonding differ by a few tenths of an eV in a glass. The core is frozen but for the hole."], "members": [{"member": "a vacancy of O (built at O56), 5.5 Å into the amorphous ZrO₂ from interface 1: Zr5, 2.2 Å from the defect's centre, with bonds to six O", "note": "With the defect in charge +2, 5 bonds beyond the defect's own atoms have formed or broken, so the changes include a rearrangement of the stack."}, {"member": "a vacancy of O (built at O215), 4.2 Å into the amorphous ZrO₂ from interface 1: Zr23, 3.6 Å from the defect's centre, with bonds to six O", "note": "With the defect in charge +2, O103 lies 1.3 Å from its own site in the clean stack; 11 bonds beyond the defect's own atoms have formed or broken, so the changes include a rearrangement of the stack.", "HSE06": 0.5}, {"member": "a vacancy of O (built at O215), 4.2 Å into the amorphous ZrO₂ from interface 1: Zr27, 2.0 Å from the defect's centre, with bonds to seven O", "note": "With the defect in charge +2, O103 lies 1.3 Å from its own site in the clean stack; 11 bonds beyond the defect's own atoms have formed or broken, so the changes include a rearrangement of the stack.", "HSE06": 0.32, "r²SCAN": 0.32, "PBEsol": 0.3}, {"member": "a vacancy of O (built at O50), 1.8 Å into the amorphous ZrO₂ from interface 1: Zr15, 2.3 Å from the defect's centre, with bonds to six O", "note": "With the defect in charge +2, 4 bonds beyond the defect's own atoms have formed or broken, so the changes include a rearrangement of the stack."}, {"member": "a vacancy of O (built at O221), 0.1 Å into the amorphous Al₂O₃ from interface 1: Zr2, 2.2 Å from the defect's centre, with bonds to five O", "note": "With the defect in charge +2, the defect has rebonded, and left the site at which it was built; O50 lies 2.3 Å from its own site in the clean stack; O50 has moved onto the site of O221; 7 bonds beyond the defect's own atoms have formed or broken, so the changes include a rearrangement of the stack.", "r²SCAN": 0.6}, {"member": "a vacancy of O (built at O201), 0.9 Å into the amorphous Al₂O₃ from interface 1: Zr17, 2.5 Å from the defect's centre, with bonds to six O", "note": "With the defect in charge +2, O50 lies 1.3 Å from its own site in the clean stack; 20 bonds beyond the defect's own atoms have formed or broken, so the changes include a rearrangement of the stack.", "HSE06": -0.09, "r²SCAN": -0.09, "PBEsol": -0.08}]}, {"quantity": "the change that the defect makes in an atom's O 1s binding energy, in eV, with the defect in charge +1", "methods_and_checks": ["XPS binding energies by ΔSCF in VASP 6.6.1, with plane waves to 420 eV and PAW potentials, in the screened hybrid HSE06, the meta-GGA r²SCAN and the GGA PBEsol, each self-consistent. A binding energy is the total energy with one core electron taken from one atom, less the ground state's, with the atoms held. The valence electrons relax about the hole. The hole is spherical and has no spin, and the other core electrons are frozen, so there are no multiplets, spin–orbit splittings, satellites or widths. The structures were relaxed beforehand in our DFT code's HSE06. The runs have the one k-point (¼, ¼, ¼). The electron leaves the cell, and the hole's periodic images are removed by this study's own solution of Komsa and Pasquarello's model, with the layers' calculated optical permittivities. That leaves a lone hole at its nearest interface, with the thick layer on each side going on for ever, and with any layer of under 8.5 Å between them as it is. No layer has free carriers. The defect has the lowest form that a search found near its site, from starts that were built by rule or proposed by learned potentials. It's named as it was built, and its bonds show what it became. Only a few of the added and near atoms have a hole. Most near ones were picked for a bond to an added atom or for the largest change of their potential in our DFT code, so they aren't typical. Each charge has the spin that a search for lower electronic states found in our DFT code, and keeps it with the hole. Of the charges that stayed at the defect, those given are up to three that HSE06 has lowest as the Fermi level crosses the gap of amorphous ZrO₂, with the one at its top, and the neutral one of a bare O vacancy. None under −4 was tried, and those over +4 only for some impurities and added protons. The defect's own images are removed by that model too, with static permittivities, and its cell is lined up with the clean stack at the far atoms. Each binding energy is calculated as a difference from the same line in a gas, and put on an absolute scale by the measured O 1s at 539.9 eV in H₂O (as given in Huang, J. Chem. Theory Comput., 20, 7990, 2024). A shift uses no measured value. The valence edge of amorphous ZrO₂ is its bulk's, at the layer's middle in the clean stack, in each functional's own bands, and a crystal's includes spin–orbit coupling. Its distance from this cell's last filled level is our DFT code's, with r²SCAN's for PBEsol. A measurement from the Fermi level is higher by that level's height over the edge. Against measurements, this study's HSE06 values (r²SCAN's at metals) were off on average by 0.32 eV (28.4%) in 55 shifts of atoms at interfaces or defects (with the right sign in 50 of the 51 of 0.3 eV or more), 0.33 eV (12.1%) in 16 shifts between layers (with the right sign in 16 of the 16 of 0.3 eV or more) and 0.42 eV (42% of a typical shift of 1 eV) in 38 lines counted from another element's or from a metal's Fermi level. Our marks are 25% with nine right signs in ten for each of the first two groups, and 0.5 eV for the third. By those, the first misses. Without GeO₂'s values, whose miss led us to change Ge's PAW file, the first group was 0.29 eV (26.6%) off, and the first misses. 49 more measured values have no calculated one. A measured peak's assignment to a bonding is itself often inferred, and some were measured on another shell, as Ga's and Ge's 3d. Of the shifts in the first two groups, O's 12 were 0.50 eV (32.1%) off. As a test of the frozen core, HSE06's shifts between gas molecules were set against all-electron ΔSCF in PySCF: O 1s was, on average over 15 shifts, 0.02 eV (1%) off. Each value is one atom's, in one small model, and atoms of one bonding differ by a few tenths of an eV in a glass. The core is frozen but for the hole."], "members": [{"member": "a vacancy of O (built at O50), 1.8 Å into the amorphous ZrO₂ from interface 1: O111, 5.3 Å from the defect's centre, with bonds to two Zr", "HSE06": 0.16}, {"member": "a vacancy of O (built at O50), 1.8 Å into the amorphous ZrO₂ from interface 1: O210, 2.0 Å from the defect's centre, with bonds to three Zr", "r²SCAN": 0.5, "PBEsol": 0.44}, {"member": "a vacancy of O (built at O50), 1.8 Å into the amorphous ZrO₂ from interface 1: O221, 2.4 Å from the defect's centre, with bonds to two Zr and one Al", "HSE06": 0.58, "r²SCAN": 0.58}, {"member": "a vacancy of O (built at O221), 0.1 Å into the amorphous Al₂O₃ from interface 1: O50, 0.2 Å from the defect's centre, with bonds to two Zr and one Al", "note": "With the defect in charge +1, the defect has rebonded, and left the site at which it was built; O50 lies 2.4 Å from its own site in the clean stack; O50 has moved onto the site of O221.", "HSE06": 1.3, "r²SCAN": 1.3, "PBEsol": 1.23}]}, {"quantity": "the change that the defect makes in an atom's Al 2p binding energy, in eV, with the defect in charge 0", "methods_and_checks": ["XPS binding energies by ΔSCF in VASP 6.6.1, with plane waves to 420 eV and PAW potentials, in the screened hybrid HSE06, the meta-GGA r²SCAN and the GGA PBEsol, each self-consistent. A binding energy is the total energy with one core electron taken from one atom, less the ground state's, with the atoms held. The valence electrons relax about the hole. The hole is spherical and has no spin, and the other core electrons are frozen, so there are no multiplets, spin–orbit splittings, satellites or widths. The structures were relaxed beforehand in our DFT code's HSE06. The runs have the one k-point (¼, ¼, ¼). The electron leaves the cell, and the hole's periodic images are removed by this study's own solution of Komsa and Pasquarello's model, with the layers' calculated optical permittivities. That leaves a lone hole at its nearest interface, with the thick layer on each side going on for ever, and with any layer of under 8.5 Å between them as it is. No layer has free carriers. The defect has the lowest form that a search found near its site, from starts that were built by rule or proposed by learned potentials. It's named as it was built, and its bonds show what it became. Only a few of the added and near atoms have a hole. Most near ones were picked for a bond to an added atom or for the largest change of their potential in our DFT code, so they aren't typical. Each charge has the spin that a search for lower electronic states found in our DFT code, and keeps it with the hole. Of the charges that stayed at the defect, those given are up to three that HSE06 has lowest as the Fermi level crosses the gap of amorphous ZrO₂, with the one at its top, and the neutral one of a bare O vacancy. None under −4 was tried, and those over +4 only for some impurities and added protons. The defect's own images are removed by that model too, with static permittivities, and its cell is lined up with the clean stack at the far atoms. Each binding energy is calculated as a difference from the same line in a gas, and put on an absolute scale by the measured Al 2p at 79.33 eV in Al(C₅H₇O₂)₃ (as given in Schaaf, Lawrence Berkeley Laboratory preprint LBL-4176, 1975, on an old scale that is probably about 0.2 eV low). A shift uses no measured value. The valence edge of amorphous ZrO₂ is its bulk's, at the layer's middle in the clean stack, in each functional's own bands, and a crystal's includes spin–orbit coupling. Its distance from this cell's last filled level is our DFT code's, with r²SCAN's for PBEsol. A measurement from the Fermi level is higher by that level's height over the edge. Against measurements, this study's HSE06 values (r²SCAN's at metals) were off on average by 0.32 eV (28.4%) in 55 shifts of atoms at interfaces or defects (with the right sign in 50 of the 51 of 0.3 eV or more), 0.33 eV (12.1%) in 16 shifts between layers (with the right sign in 16 of the 16 of 0.3 eV or more) and 0.42 eV (42% of a typical shift of 1 eV) in 38 lines counted from another element's or from a metal's Fermi level. Our marks are 25% with nine right signs in ten for each of the first two groups, and 0.5 eV for the third. By those, the first misses. Without GeO₂'s values, whose miss led us to change Ge's PAW file, the first group was 0.29 eV (26.6%) off, and the first misses. 49 more measured values have no calculated one. A measured peak's assignment to a bonding is itself often inferred, and some were measured on another shell, as Ga's and Ge's 3d. As a test of the frozen core, HSE06's shifts between gas molecules were set against all-electron ΔSCF in PySCF: Al 2p was, on average over 2 shifts, 0.15 eV (12%) off. Each value is one atom's, in one small model, and atoms of one bonding differ by a few tenths of an eV in a glass. The core is frozen but for the hole."], "members": [{"member": "a vacancy of O (built at O221), 0.1 Å into the amorphous Al₂O₃ from interface 1: Al123, 1.7 Å from the defect's centre, with bonds to three O and one Zr", "HSE06": -1.23, "r²SCAN": -1.28, "PBEsol": -1.11}, {"member": "a vacancy of O (built at O201), 0.9 Å into the amorphous Al₂O₃ from interface 1: Al123, 2.8 Å from the defect's centre, with bonds to four O", "note": "With the defect in charge 0, 15 bonds beyond the defect's own atoms have formed or broken, so the changes include a rearrangement of the stack.", "HSE06": 0.09, "r²SCAN": 0.05, "PBEsol": 0.05}, {"member": "a vacancy of O (built at O107), 3.0 Å into the amorphous Al₂O₃ from interface 1: Al169, 1.6 Å from the defect's centre, with bonds to three O", "HSE06": -1.15, "r²SCAN": -1.19}]}, {"quantity": "the change that the defect makes in an atom's Al 2p binding energy, in eV, with the defect in charge +2", "methods_and_checks": ["XPS binding energies by ΔSCF in VASP 6.6.1, with plane waves to 420 eV and PAW potentials, in the screened hybrid HSE06, the meta-GGA r²SCAN and the GGA PBEsol, each self-consistent. A binding energy is the total energy with one core electron taken from one atom, less the ground state's, with the atoms held. The valence electrons relax about the hole. The hole is spherical and has no spin, and the other core electrons are frozen, so there are no multiplets, spin–orbit splittings, satellites or widths. The structures were relaxed beforehand in our DFT code's HSE06. The runs have the one k-point (¼, ¼, ¼). The electron leaves the cell, and the hole's periodic images are removed by this study's own solution of Komsa and Pasquarello's model, with the layers' calculated optical permittivities. That leaves a lone hole at its nearest interface, with the thick layer on each side going on for ever, and with any layer of under 8.5 Å between them as it is. No layer has free carriers. The defect has the lowest form that a search found near its site, from starts that were built by rule or proposed by learned potentials. It's named as it was built, and its bonds show what it became. Only a few of the added and near atoms have a hole. Most near ones were picked for a bond to an added atom or for the largest change of their potential in our DFT code, so they aren't typical. Each charge has the spin that a search for lower electronic states found in our DFT code, and keeps it with the hole. Of the charges that stayed at the defect, those given are up to three that HSE06 has lowest as the Fermi level crosses the gap of amorphous ZrO₂, with the one at its top, and the neutral one of a bare O vacancy. None under −4 was tried, and those over +4 only for some impurities and added protons. The defect's own images are removed by that model too, with static permittivities, and its cell is lined up with the clean stack at the far atoms. Each binding energy is calculated as a difference from the same line in a gas, and put on an absolute scale by the measured Al 2p at 79.33 eV in Al(C₅H₇O₂)₃ (as given in Schaaf, Lawrence Berkeley Laboratory preprint LBL-4176, 1975, on an old scale that is probably about 0.2 eV low). A shift uses no measured value. The valence edge of amorphous ZrO₂ is its bulk's, at the layer's middle in the clean stack, in each functional's own bands, and a crystal's includes spin–orbit coupling. Its distance from this cell's last filled level is our DFT code's, with r²SCAN's for PBEsol. A measurement from the Fermi level is higher by that level's height over the edge. Against measurements, this study's HSE06 values (r²SCAN's at metals) were off on average by 0.32 eV (28.4%) in 55 shifts of atoms at interfaces or defects (with the right sign in 50 of the 51 of 0.3 eV or more), 0.33 eV (12.1%) in 16 shifts between layers (with the right sign in 16 of the 16 of 0.3 eV or more) and 0.42 eV (42% of a typical shift of 1 eV) in 38 lines counted from another element's or from a metal's Fermi level. Our marks are 25% with nine right signs in ten for each of the first two groups, and 0.5 eV for the third. By those, the first misses. Without GeO₂'s values, whose miss led us to change Ge's PAW file, the first group was 0.29 eV (26.6%) off, and the first misses. 49 more measured values have no calculated one. A measured peak's assignment to a bonding is itself often inferred, and some were measured on another shell, as Ga's and Ge's 3d. As a test of the frozen core, HSE06's shifts between gas molecules were set against all-electron ΔSCF in PySCF: Al 2p was, on average over 2 shifts, 0.15 eV (12%) off. Each value is one atom's, in one small model, and atoms of one bonding differ by a few tenths of an eV in a glass. The core is frozen but for the hole."], "members": [{"member": "a vacancy of O (built at O221), 0.1 Å into the amorphous Al₂O₃ from interface 1: Al123, 1.8 Å from the defect's centre, with bonds to five O", "note": "With the defect in charge +2, the defect has rebonded, and left the site at which it was built; O50 lies 2.3 Å from its own site in the clean stack; O50 has moved onto the site of O221; 7 bonds beyond the defect's own atoms have formed or broken, so the changes include a rearrangement of the stack.", "PBEsol": 0.7}, {"member": "a vacancy of O (built at O201), 0.9 Å into the amorphous Al₂O₃ from interface 1: Al123, 2.9 Å from the defect's centre, with bonds to four O", "note": "With the defect in charge +2, O50 lies 1.3 Å from its own site in the clean stack; 20 bonds beyond the defect's own atoms have formed or broken, so the changes include a rearrangement of the stack.", "HSE06": 0.51, "PBEsol": 0.46}, {"member": "a vacancy of O (built at O107), 3.0 Å into the amorphous Al₂O₃ from interface 1: Al169, 2.4 Å from the defect's centre, with bonds to five O", "note": "With the defect in charge +2, 10 bonds beyond the defect's own atoms have formed or broken, so the changes include a rearrangement of the stack.", "HSE06": 1.0, "r²SCAN": 1.0, "PBEsol": 0.91}]}]}